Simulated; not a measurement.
{"formula": "HfZn2", "space_group": "Fd-3m", "property": "relaxed structure and ground state", "method": {"name": "optB86b-vdW", "program": "VASP 6.6.1", "in_general": "The crystal is relaxed with density functional theory in VASP, a plane-wave PAW code, using optB86b-vdW, a nonlocal van der Waals functional, with spin. DFT starts from a learned potential's guess (PET-MAD or PET-OMat) where that lies near the starting structure, and from the starting structure too where the guess goes far. A few collinear magnetic orders are tried wherever a moment survives, and the relaxation keeps the starting symmetry unless such an order lowers it. All this is at 0 K, for perfectly ordered crystals, without zero-point energy, spin–orbit coupling or a Hubbard U. VASP gives the energies, forces and stresses, and our own optimiser moves the atoms and the cell, with the stress corrected for the finite cutoff."}, "caution": "Some of these results are doubtful; see the notes after them.", "values": {"volume_Å3_per_atom": 16.05, "density_g_per_cm3": 10.67, "formation_energy_eV_per_atom": -0.226, "band_gap_eV": 0.0, "magnetic_order": "ferromagnetic", "net_spin_moment_μB_per_formula_unit": 0.66, "largest_atomic_spin_moment_μB": 0.36}, "structure": {"origin_choice": 2, "cell": {"a": 7.276}, "sites": [["Hf", "8a", 0.125, 0.125, 0.125], ["Zn", "16d", 0.5, 0.5, 0.5]], "relaxed_in": "optB86b-vdW", "starting_structure": "a measured one from the Crystallography Open Database", "before_relaxation": {"space_group": "Fd-3m", "origin_choice": 2, "cell": {"a": 7.32}, "sites": [["Hf", "8a", 0.125, 0.125, 0.125], ["Zn", "16d", 0.5, 0.5, 0.5]]}}, "measured": ["Measured at an unlisted temperature: a = 7.320 Å (Zeitschrift für Naturforschung B 36, 1547, 1981; COD 7221109). The relaxed volume is 1.8% smaller."], "notes_on_the_results": {"notes": ["Relaxed HfZn₂: space group Fd-3m, 6 atoms in the primitive cell, 16.05 Å³ per atom, 10.67 g/cm³", "Neighbours: Hf has 12 Zn at 3.02 Å and 4 Hf at 3.15 Å. Zn has 6 Zn at 2.57 Å and 6 Hf at 3.02 Å [icosahedron].", "Formation energy: −0.226 eV per atom, from hcp Hf (space group P6_3/mmc) and hcp Zn (space group P6_3/mmc).", "Magnetism: ferromagnetic, with a net moment of 0.66 μB per formula unit (μ₀M = 0.160 T). The moments within atomic spheres, whose radii are about 0.4 of each atom's shortest bond and so grow with it, are Hf 0.36 μB. DFT often gives a metal weak moments that the real one lacks, so these may not be real.", "This is the lowest state found from seven collinear starts. On the structure relaxed from parallel spins, rougher runs with fewer k-points give the states these energies in meV per Hf, by the share of Hf–Hf pairs that are opposed: parallel, 0; 1/4 at 3.15 Å and 3/4 at 6.03 Å (0.2 μB on Hf), +11.5; 1/4 at 3.15 Å and 7/12 at 6.03 Å (0.2 μB on Hf), +12.9; no moments, +16.1. With each relaxed and with the full k-points, the best other state lies 10.8 meV per Hf higher.", "Band gap (optB86b-vdW): none, so it is a metal. The density of states at the Fermi level, averaged over about 0.1 eV, is 0.83 per eV per atom. Its spin polarisation is 37%, in favour of the minority spin."]}, "run_times": {"this_calculation": ["VASP, optB86b-vdW single point, 10 runs: from 21 s (6 atoms, 6×6×6 k-mesh, light settings) to 6.3 min (12 atoms, 256 k-points, spin-polarised) on 16 vCPUs, summing to 16 min.", "VASP, optB86b-vdW single point (24 atoms, 108 k-points, spin-polarised, light settings): 4.8 min on 32 vCPUs (Intel Xeon).", "The learned potential PET-OMat, finite-difference Hessian to precondition DFT's relaxation, 2 runs: 9 s (12 atoms) and 11 s (6 atoms) on 4 vCPUs (AMD EPYC).", "VASP, optB86b-vdW relaxation, 2 runs (spin-polarised, 3 steps): 2.1 min (6 atoms, 6×6×6 k-mesh) and 8.0 min (12 atoms, 108 k-points) on 16 vCPUs.", "VASP, optB86b-vdW single point with band energies (6 atoms, 8×8×8 k-mesh, bands at 51 k-points, spin-polarised): 71 s on 16 vCPUs (AMD EPYC).", "Together these used 9.8 vCPU-hours."]}}